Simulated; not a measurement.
{"material": "amorphous Ge₂₅Si₁₃Te₅₂Se₁₀", "family": "selector and phase-change alloys", "design": {"base": "Te", "second": "Se", "second_percent": 10, "third": "Si", "third_percent": 13, "fourth": "Ge", "fourth_percent": 25}, "nominal_atomic_percent": {"Ge": 25.0, "Se": 10.0, "Si": 13.0, "Te": 52.0}, "method": "One cell of this glass, which learned potentials quenched from the melt and DFT then relaxed. One cell's values scatter about the glass's. The melts were cooled under a load, which was chosen to bring six trial glasses near their measured densities. So fast a quench leaves more disorder than a real glass has, and the composition may really crystallise or unmix. VASP then calculated the cells in r²SCAN+rVV10 at one k-point, without spin. A cell counts as relaxed if no force is over 0.15 eV/Å. A learned potential proposes how the ions follow a strain or a field, and directions in which it slides are pinned. That can leave one cell's modulus a fifth too high. The moduli are Voigt's averages, an upper bound. Neighbours are counted within 0.4 Å of the sum of their covalent radii but not across four-membered rings, and their means are over the atoms. The mean bond length averages each kind of bond's median. The formation energy is from the elements' crystals and molecules, whose runs had their own cutoff and k-meshes, with no correction. The electrons' responses are plain r²SCAN's. The spectrum is of independent electrons on a finer mesh, with the empty bands raised by HSE06's shift. Tauc's line is fitted where α is 100,000 to 400,000 per cm. The index is at 1550 nm, from that spectrum alone. The index leaves out the defects' absorption, below the Tauc gap or under 0.25 eV in r²SCAN. A nearly gapless cell's index can be a fifth from the others'.", "check_against_measurements": {"summary": "Against measurements on chalcogenide films and glasses, this method's mean error, and its root-mean-square error in a change, were: density 3% low and 4% (32 cases, and 1 with no value); Young's modulus 14% low and 20% (32 cases); index 7% high and 11% (18 cases); dielectric constant κ 4% high and 24% (8 cases, and 2 with no value); Tauc gap 22% low and 29% (27 cases). Over amorphous materials of all sorts, they were 1% high and 2% for 50 bond lengths, and 1% high and 13% for 53 coordination numbers. Between like materials the Tauc gap did no better than predicting no change. There were too few cases to judge dielectric constant κ. No formation energy or thermal conductivity was compared.", "properties": {"density": {"bar": "met", "least_change_taken_as_resolved": "10%"}, "Young's modulus": {"bar": "missed, with an error in a change of 20%, against a bar of 13% and 44% for predicting no change", "least_change_taken_as_resolved": "22%"}, "refractive index": {"bar": "missed, with an error in a change of 11%, against a bar of 3.5% and 22% for predicting no change", "least_change_taken_as_resolved": "13%"}, "mean bond length": {"bar": "missed, with an error in a change of 2.7% among films, against a bar of 2% and 22% for predicting no change", "least_change_taken_as_resolved": "4%"}, "mean coordination number": {"bar": "missed, with an error in a change of 13% (15% among films), against a bar of 10% and 69% for predicting no change", "least_change_taken_as_resolved": "17%"}}, "failed": {"Tauc gap, between like materials": "an error in a change of 29%, against a bar of 9% and 24% for predicting no change"}}, "atoms_in_the_cell": {"Ge": 25, "Se": 10, "Si": 13, "Te": 52}, "density_g_per_cm3": 4.765, "youngs_modulus_gpa": 20.169, "mean_coordination": 2.74, "mean_bond_length_angstrom": 2.549, "formation_energy_ev_per_atom": -0.023, "static_dielectric_constant": 13.662, "refractive_index": 3.357, "tauc_gap_ev": 0.662, "bulk_modulus_gpa": 15.051, "shear_modulus_gpa": 7.899, "electronic_dielectric_constant": 9.679, "hse06_gap_between_levels_at_gamma_ev": 0.889, "failures": [], "structure_from_the_learned_potential": {"cubic_cell_side_angstrom": 14.884, "positions_angstrom": {"Ge": [[4.82, 3.221, 5.886], [8.269, 11.084, 0.383], [10.623, 14.452, 7.702], [13.417, 0.162, 14.254], [0.231, 11.6, 13.093], [4.1, 5.56, 6.896], [8.95, 8.007, 10.519], [12.4, 7.343, 9.72], [12.018, 12.088, 1.074], [6.269, 13.877, 14.126], [7.232, 7.769, 14.038], [12.982, 2.268, 8.017], [14.667, 14.35, 8.531], [7.152, 11.803, 10.03], [2.919, 6.554, 10.79], [6.14, 0.261, 10.642], [13.479, 4.967, 1.947], [0.308, 10.334, 8.431], [3.995, 4.904, 13.89], [7.018, 8.717, 7.139], [5.208, 8.629, 0.3], [2.279, 9.611, 5.997], [3.894, 2.326, 13.739], [9.278, 8.753, 8.222], [14.7, 9.593, 1.258]], "Se": [[8.501, 5.191, 6.091], [6.403, 14.402, 1.574], [9.111, 2.281, 4.318], [1.391, 14.048, 4.123], [9.906, 2.652, 11.777], [9.197, 5.691, 2.664], [0.879, 8.267, 2.894], [14.406, 8.273, 14.149], [4.927, 5.006, 11.512], [2.763, 1.793, 11.63]], "Si": [[2.059, 6.858, 1.551], [2.568, 0.401, 5.669], [10.54, 4.832, 11.809], [1.626, 7.413, 14.201], [12.323, 4.324, 5.032], [3.471, 13.194, 3.654], [8.747, 11.624, 6.361], [10.907, 1.949, 13.693], [7.991, 4.264, 4.045], [4.117, 13.996, 1.452], [10.163, 3.614, 5.84], [9.226, 4.648, 0.632], [3.946, 3.255, 10.338]], "Te": [[11.178, 14.426, 13.133], [13.937, 12.166, 9.749], [14.654, 10.323, 5.915], [13.283, 0.161, 6.379], [9.229, 9.871, 4.538], [2.326, 6.988, 5.586], [13.263, 14.235, 1.837], [10.308, 2.352, 8.07], [6.031, 10.68, 1.635], [12.825, 4.977, 10.756], [12.478, 9.998, 2.525], [13.823, 4.495, 7.038], [1.101, 11.744, 0.773], [3.916, 12.837, 14.075], [6.957, 8.33, 4.607], [10.248, 11.166, 8.341], [12.422, 11.36, 13.509], [9.438, 8.783, 0.092], [1.317, 4.55, 2.0], [11.198, 8.756, 11.538], [4.511, 6.958, 2.105], [11.237, 7.276, 7.38], [2.9, 1.318, 1.083], [0.526, 14.289, 12.859], [9.619, 12.776, 1.805], [2.916, 10.237, 8.467], [12.858, 6.568, 4.136], [7.195, 5.145, 14.11], [3.421, 8.978, 13.28], [1.427, 5.31, 12.794], [5.72, 2.164, 8.937], [8.106, 12.416, 13.014], [0.012, 8.079, 9.714], [4.728, 13.017, 10.565], [5.63, 3.872, 3.407], [8.671, 5.464, 10.295], [5.564, 7.084, 8.539], [6.411, 1.422, 13.081], [6.766, 8.768, 11.681], [13.922, 1.298, 10.244], [6.341, 11.297, 7.198], [3.675, 10.681, 3.999], [9.146, 13.936, 5.529], [12.99, 2.67, 3.317], [2.242, 2.834, 5.228], [2.322, 14.395, 8.026], [8.454, 14.226, 9.924], [13.253, 2.764, 14.137], [11.089, 5.729, 14.154], [9.377, 2.156, 0.79], [4.966, 14.596, 5.178], [2.357, 4.583, 8.851]]}}, "structure_relaxed_by_dft": {"cubic_cell_side_angstrom": 14.959, "positions_angstrom": {"Ge": [[4.886, 3.367, 5.967], [8.315, 11.101, 0.368], [10.727, 14.572, 7.765], [13.533, 0.151, 14.321], [0.295, 11.671, 13.12], [4.084, 5.651, 6.944], [8.992, 8.069, 10.542], [12.476, 7.33, 9.772], [12.074, 12.165, 1.008], [6.332, 13.937, 14.204], [7.249, 7.792, 14.069], [13.053, 2.315, 8.107], [14.755, 14.4, 8.611], [7.235, 11.858, 10.111], [3.017, 6.577, 10.886], [6.122, 0.234, 10.669], [13.492, 5.073, 1.962], [0.25, 10.349, 8.51], [3.983, 4.876, 13.98], [7.071, 8.713, 7.164], [5.215, 8.696, 0.244], [2.281, 9.701, 6.01], [3.939, 2.305, 13.785], [9.351, 8.782, 8.224], [14.765, 9.64, 1.2]], "Se": [[8.498, 5.284, 6.104], [6.444, 14.455, 1.59], [9.077, 2.323, 4.415], [1.431, 14.164, 4.18], [9.976, 2.68, 11.865], [9.275, 5.713, 2.672], [0.785, 8.284, 2.871], [14.486, 8.323, 14.162], [4.972, 4.961, 11.593], [2.767, 1.807, 11.664]], "Si": [[2.028, 6.898, 1.545], [2.635, 0.399, 5.755], [10.586, 4.866, 11.894], [1.635, 7.473, 14.254], [12.318, 4.378, 5.077], [3.481, 13.264, 3.666], [8.818, 11.713, 6.45], [10.986, 1.937, 13.765], [8.028, 4.331, 4.059], [4.16, 14.035, 1.459], [10.169, 3.69, 5.891], [9.283, 4.662, 0.646], [3.932, 3.275, 10.358]], "Te": [[11.278, 14.482, 13.187], [14.013, 12.22, 9.856], [14.703, 10.349, 5.978], [13.343, 0.184, 6.484], [9.35, 9.908, 4.679], [2.396, 7.093, 5.543], [13.349, 14.268, 1.829], [10.355, 2.39, 8.115], [6.112, 10.661, 1.691], [12.865, 4.96, 10.807], [12.49, 10.03, 2.391], [13.909, 4.496, 7.023], [1.155, 11.76, 0.761], [3.995, 12.825, 14.154], [6.983, 8.537, 4.583], [10.315, 11.229, 8.427], [12.551, 11.457, 13.519], [9.476, 8.789, 0.069], [1.288, 4.58, 1.979], [11.256, 8.751, 11.59], [4.485, 7.043, 2.068], [11.334, 7.297, 7.416], [2.939, 1.29, 1.064], [0.576, 14.387, 12.872], [9.675, 12.83, 1.75], [2.861, 10.309, 8.501], [12.927, 6.623, 4.214], [7.208, 5.163, 14.268], [3.399, 9.045, 13.298], [1.436, 5.345, 12.861], [5.635, 2.104, 8.913], [8.138, 12.423, 13.07], [0.015, 8.09, 9.795], [4.764, 13.007, 10.653], [5.64, 3.972, 3.461], [8.714, 5.517, 10.379], [5.578, 7.1, 8.587], [6.451, 1.41, 13.115], [6.795, 8.826, 11.688], [13.967, 1.271, 10.333], [6.408, 11.335, 7.28], [3.616, 10.737, 3.943], [9.233, 14.025, 5.612], [12.883, 2.771, 3.268], [2.336, 2.835, 5.304], [2.337, 14.421, 8.106], [8.473, 14.329, 10.002], [13.336, 2.766, 14.219], [11.174, 5.709, 14.254], [9.442, 2.158, 0.795], [5.001, 14.598, 5.239], [2.351, 4.652, 8.913]]}}, "run_times": ["melt and quench on a learned NEP in LAMMPS, and an anneal on PET-MAD-S 1.6, 6 runs (100 atoms): 1,000 to 1,159 s each on 4 vCPUs (AMD EPYC).", "r²SCAN+rVV10 relaxation in VASP, 6 runs (100 atoms): 497 to 1,513 s each on 16 vCPUs (AMD EPYC).", "r²SCAN response to a field in VASP, 3 runs (100 atoms): 1,528 to 5,761 s each on 16 vCPUs (AMD EPYC, Intel Xeon).", "r²SCAN+rVV10 force constants in VASP, 3 runs (100 atoms): 631 to 788 s each on 16 vCPUs (AMD EPYC).", "r²SCAN+rVV10 elastic constants in VASP, 6 runs (100 atoms): 787 to 1,474 s each on 16 vCPUs (AMD EPYC).", "HSE06 levels in VASP, 4 runs (100 atoms): 188 to 246 s each on 16 vCPUs (AMD EPYC, Intel Xeon).", "r²SCAN optical spectrum in VASP, 4 runs (100 atoms): 702 to 1,082 s each on 16 vCPUs (AMD EPYC).", "r²SCAN response to a field in VASP, with no result: 158 s on 16 vCPUs (AMD EPYC)."]}